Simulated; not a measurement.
{"title": "Al(CH₃)₂* + H* → AlCH₃* + CH₄(g), at two bonded surface atoms (Ga–H and N–Al(CH₃)₂) on GaN(10-10)", "sort": "elimination from an adsorbed fragment", "process": "epitaxy on GaN from the vapour, or its doping, pretreatment or contamination", "equation": "Al(CH₃)₂* + H* → AlCH₃* + CH₄(g)", "surface": "GaN(10-10): the unreconstructed m-plane. It is clean but for the reacting site. The site is two bonded surface atoms (Ga and N), of which the first bears H and the second Al(CH₃)₂. In the equation, * marks a group on the surface.", "series": [{"series": "elimination from an adsorbed fragment, as the reaction changes (crystal: GaN; face: (10-10); cover of the other sites: none; site: two bonded surface atoms; group's atom: the anion)", "what_changes": "the reaction", "here": "Al(CH₃)₂* + H* → AlCH₃* + CH₄(g), at two bonded surface atoms (Ga–H and N–Al(CH₃)₂)"}, {"series": "elimination from an adsorbed fragment, as the crystal changes (reaction: Al(CH₃)₂* + H* → AlCH₃* + CH₄(g); face: (10-10); cover of the other sites: none; site: two bonded surface atoms; group's atom: the anion)", "what_changes": "the crystal", "here": "GaN, at two bonded surface atoms (Ga–H and N–Al(CH₃)₂)"}], "method": {"slab": "The slab has 6 atomic layers, and was built at the bulk's r²SCAN+rVV10 lattice constants. Its lowest two layers are held, as is the underside's ending of H. The top's reconstruction and cover were chosen, and weren't tested against others. For this record DFT relaxed all but the 48 held atoms of the slab's 122 (AlGa₄₈C₂H₂₃N₄₈), in a periodic cell of 12.71 by 10.35 Å at 90° (1.32 nm²) that is 25 Å high.", "dft": "Plane-wave PAW DFT in our DFT code, with a cutoff of 510 eV (around which the plane waves fade out), a 2×2 mesh of k-points shifted from Γ by 0.5 and 0.5 of a step, Gaussian smearing of 0.02 eV and a dipole correction. Each gas is one molecule in a box, at the same cutoff. Structures were converged on r²SCAN+rVV10's own forces, to 0.03 eV/Å unless a doubt says otherwise, by our optimiser, in which a learned potential only chooses the next point. Each energy is then a single point with a search for lower electronic states, magnetic ones included. The values in HSE06-D3(BJ), rev-vdW-DF2, RPBE and ωB97M-V are such single points on r²SCAN+rVV10's structures, and not those methods' own minima or saddles. RPBE has no dispersion term, so can put a state that dispersion binds, as it does a large adsorbed molecule, far too high. The values on a finer k-mesh are single points on the same structures. VASP 6.6.1 repeated r²SCAN+rVV10's single points, with its own PAW datasets and a cutoff of 600 eV.", "search": "Paths were searched with the potential PET-MAD (PET-MAD-S 1.6, learned from r²SCAN without spin), with D3(BJ) added. From 2 choices of reacting atoms it relaxed 112 poses with the bonds half made, tried to climb from 16 of them to saddles, and drove the bonds from 10 other starts, and found 13 paths, repeats included. 3 of the lowest paths were then tried in DFT. The record gives one that runs downhill from the gas if there is one, and otherwise the lowest, preferring those without side reactions. Each saddle has a negative curvature in DFT, and was followed down on both sides. A lower path, or another reaction altogether, may exist.", "zero_point_terms": "They are harmonic, from the vibrations of 14 atoms at and around the reacting bonds, with all the others held. Each is for r²SCAN+rVV10's own states, and needn't suit a method whose value is between others."}, "known_errors": ["This sort of step hasn't been checked against measurements. Where 17 of our saddles' energies from the gas were set against experiments, mostly for small molecules on silicon and metals, r²SCAN+rVV10 was off by 0.38 eV on average (70% of their mean size), and too low in 16. On the same structures the error was 0.30 eV (55%) in rev-vdW-DF2, 0.28 eV (51%) in RPBE.", "In 94 random steps of this kind, a second search with two to four times the tries found a path more than 0.1 eV lower, or one with no barrier, in 6, where barriers averaged 1.0 eV. Six slower ones hadn't ended, and neither search can find a mechanism that wasn't among its routes.", "On our structures, mostly of non-metals, VASP's single points repeated 133 of r²SCAN+rVV10's barriers to 0.008 eV on average (1% of their mean size), and 159 reaction energies to 0.012 eV (1%). A finer k-mesh moved such values by under 0.01 eV on average (under 1%), and by 0.17 eV at most.", "Energies are electronic ones, extrapolated to no smearing, with no zero-point, thermal or entropy terms and no spin–orbit coupling. They hold for this slab and coverage, and the slab's size wasn't varied for this case."], "doubts": ["Some of these results are doubtful; see the notes after them."], "reacting_bonds": {"site_and_mechanism": "the group's CH₃ leaves with the other site's H", "bonds_to_form": ["C119–H113"], "bonds_to_break": ["Al114–C119", "Ga2–H113"]}, "outcome": "One saddle was found on the path.", "values": [{"quantity": "barrier", "definition": "The energy of the saddle less that of the surface before the step.", "eV": {"r²SCAN+rVV10": 2.22, "HSE06-D3(BJ)": 2.33, "rev-vdW-DF2": 1.94, "RPBE": 1.86, "ωB97M-V": 2.58, "r²SCAN+rVV10 on a finer k-mesh": 2.22, "r²SCAN+rVV10 in VASP": 2.2}, "agreement": "The slab's 4 methods with dispersion span 0.64 eV, or 29% of r²SCAN+rVV10's value.", "zero_point_term_to_add_eV": {"r²SCAN+rVV10": -0.05}}, {"quantity": "reverse barrier", "definition": "The energy of the saddle less that of the path's end.", "eV": {"r²SCAN+rVV10": 1.16, "HSE06-D3(BJ)": 1.25, "rev-vdW-DF2": 1.1, "RPBE": 1.22, "ωB97M-V": 1.35, "r²SCAN+rVV10 on a finer k-mesh": 1.16, "r²SCAN+rVV10 in VASP": 1.15}, "agreement": "The slab's 4 methods with dispersion span 0.25 eV, or 22% of r²SCAN+rVV10's value.", "zero_point_term_to_add_eV": {"r²SCAN+rVV10": -0.14}}, {"quantity": "reaction energy", "definition": "The energy of the products apart less that of the surface before the step. It's negative where the step releases energy. The surface after was relaxed from this path's end, and may not be in its lowest form.", "eV": {"r²SCAN+rVV10": 1.35, "HSE06-D3(BJ)": 1.39, "rev-vdW-DF2": 1.05, "RPBE": 0.48, "ωB97M-V": 1.58, "r²SCAN+rVV10 on a finer k-mesh": 1.34, "r²SCAN+rVV10 in VASP": 1.34}, "agreement": "The slab's 4 methods with dispersion agree on the sign, and span 0.53 eV, or 39% of r²SCAN+rVV10's value. RPBE, without dispersion, has the same sign as r²SCAN+rVV10.", "zero_point_term_to_add_eV": {"r²SCAN+rVV10": 0.05}}, {"quantity": "reaction energy to the lowest product found", "definition": "The same equation's energy, to the lowest product found, which DFT relaxed from a like state that this or another case had reached on the same face. This case's series take this value. In it Ga2 is bonded to N6, N22 and N23; Al114 is bonded to N6, C115 and Ga10.", "eV": {"r²SCAN+rVV10": 1.11, "HSE06-D3(BJ)": 1.11, "rev-vdW-DF2": 0.83, "RPBE": 0.25, "ωB97M-V": 1.23, "r²SCAN+rVV10 on a finer k-mesh": 1.11, "r²SCAN+rVV10 in VASP": 1.12}, "agreement": "The slab's 4 methods with dispersion agree on the sign, and span 0.40 eV, or 36% of r²SCAN+rVV10's value. RPBE, without dispersion, has the same sign as r²SCAN+rVV10."}, {"quantity": "reaction energy before anything leaves", "definition": "The energy of the path's end less that of the surface before the step.", "eV": {"r²SCAN+rVV10": 1.06, "HSE06-D3(BJ)": 1.08, "rev-vdW-DF2": 0.84, "RPBE": 0.64, "ωB97M-V": 1.23, "r²SCAN+rVV10 on a finer k-mesh": 1.06, "r²SCAN+rVV10 in VASP": 1.05}, "agreement": "The slab's 4 methods with dispersion agree on the sign, and span 0.39 eV, or 37% of r²SCAN+rVV10's value. RPBE, without dispersion, has the same sign as r²SCAN+rVV10.", "zero_point_term_to_add_eV": {"r²SCAN+rVV10": 0.09}}, {"quantity": "desorption energy of what leaves", "definition": "The energy of the products apart less that of the path's end. It includes the surface's relaxation afterwards, and no barrier to it was searched for.", "eV": {"r²SCAN+rVV10": 0.29, "HSE06-D3(BJ)": 0.31, "rev-vdW-DF2": 0.21, "RPBE": -0.15, "ωB97M-V": 0.35, "r²SCAN+rVV10 on a finer k-mesh": 0.29, "r²SCAN+rVV10 in VASP": 0.29}, "agreement": "The slab's 4 methods with dispersion agree on the sign, and span 0.14 eV, or 48% of r²SCAN+rVV10's value. RPBE, without dispersion, has the opposite sign to r²SCAN+rVV10.", "zero_point_term_to_add_eV": {"r²SCAN+rVV10": -0.04}}], "rate_constants": {"about": "log₁₀ of rates in s⁻¹ over one saddle at one site, by harmonic transition-state theory. Each takes its method's energies, and r²SCAN+rVV10's quantum vibrations of the atoms that the zero-point terms cover, with those under 50 cm⁻¹ raised to that. The spread is that of the methods with dispersion. It isn't the whole error, since tunnelling, other paths, anharmonic motion and the other atoms' entropy are left out. None is given where a barrier is too low for the theory, or from a molecule that the method binds by under 3kT. They haven't been checked against measurements, and aren't rates of growth or etching.", "tables": [{"of": "From the surface before the step over the saddle.", "rates": [{"celsius": 700, "log10_per_second": {"r²SCAN+rVV10": 2.6, "HSE06-D3(BJ)": 1.9, "rev-vdW-DF2": 4.0, "RPBE": 4.4, "ωB97M-V": 0.7}, "spread_in_decades": 3.3}, {"celsius": 900, "log10_per_second": {"r²SCAN+rVV10": 4.5, "HSE06-D3(BJ)": 4.0, "rev-vdW-DF2": 5.7, "RPBE": 6.1, "ωB97M-V": 3.0}, "spread_in_decades": 2.7}, {"celsius": 1100, "log10_per_second": {"r²SCAN+rVV10": 5.9, "HSE06-D3(BJ)": 5.5, "rev-vdW-DF2": 6.9, "RPBE": 7.2, "ωB97M-V": 4.6}, "spread_in_decades": 2.3}]}, {"of": "Backwards from the path's end over the saddle. The molecule can desorb instead, so this doesn't rank gases by how readily they react.", "rates": [{"celsius": 700, "log10_per_second": {"r²SCAN+rVV10": null, "HSE06-D3(BJ)": 6.2, "rev-vdW-DF2": null, "RPBE": null, "ωB97M-V": 5.7}}]}]}, "states": {"about": "All of these are r²SCAN+rVV10's, unless a key names another method. An atom's number is its place in the cell, and a bonded neighbour is any atom within about 1.3 times the sum of the covalent radii, which at a saddle can be a mere contact. Energies count from the surface before the step, with any arriving gas far away. An imaginary wavenumber is from DFT's curvature along a direction that the optimiser's model gave, so its size is a lower limit. Stiff vibrations are the harmonic ones above 1300 cm⁻¹, of the atoms around the reacting bonds alone. A slab's gap and edges are those of the whole thin slab at its k-points, surface states and underside included, so they aren't the material's own. Those points omit Γ, so they can overstate even the slab's gap, and serve only to compare states. Where a molecule has no bound empty level, its LUMO is a state of its box. The dipole is the whole cell's, and is positive where its positive end is on top.", "in_order": [{"state": "the surface before the step", "is": "a minimum", "energy_eV": 0.0, "lengths_Å": {"C119–H113": 2.8, "Al114–C119": 1.97, "Ga2–H113": 1.54}, "bonded_neighbours_Å": {"Ga2": "H113 1.54, N6 1.98, N22 1.98, N23 1.99", "H113": "Ga2 1.54", "Al114": "C119 1.97, C115 1.98, N6 2.00, N7 2.02", "C119": "H122 1.09, H121 1.10, H120 1.10, Al114 1.97"}, "bader_charges_e": {"Ga2": 1.49, "H113": -0.37, "Al114": 2.43, "C119": -0.72}, "gap_eV": {"r²SCAN+rVV10": 2.64, "HSE06-D3(BJ)": 3.48}, "band_edges_from_the_vacuum_eV": {"r²SCAN+rVV10": {"highest_filled": -5.86, "lowest_empty": -3.22}, "HSE06-D3(BJ)": {"highest_filled": -6.32, "lowest_empty": -2.84}}, "dipole_e_Å": 0.09}, {"state": "the path's start", "is": "a minimum", "energy_eV": 0.0, "lengths_Å": {"C119–H113": 2.81, "Al114–C119": 1.97, "Ga2–H113": 1.54}}, {"state": "the saddle", "is": "a saddle", "energy_eV": 2.22, "lengths_Å": {"C119–H113": 1.33, "Al114–C119": 2.19, "Ga2–H113": 1.96}, "angles_deg": {"Al114–C119–H113": 65, "Ga2–H113–C119": 171}, "imaginary_wavenumber_per_cm": 934, "bonded_neighbours_Å": {"Ga2": "H113 1.96, N22 2.05, N23 2.12, N6 2.17", "H113": "C119 1.33, Ga2 1.96, Al114 2.02", "Al114": "N6 1.89, N7 1.98, C115 1.96, C119 2.19, H113 2.02", "C119": "H122 1.09, H120 1.09, H121 1.10, H113 1.33, Al114 2.19"}, "bader_charges_e": {"Ga2": 0.83, "H113": 0.05, "Al114": 2.45, "C119": -0.51}, "gap_eV": {"r²SCAN+rVV10": 1.25, "HSE06-D3(BJ)": 1.76}, "dipole_e_Å": 0.39}, {"state": "the path's end", "is": "a minimum", "energy_eV": 1.06, "lengths_Å": {"C119–H113": 1.1, "Al114–C119": 4.01, "Ga2–H113": 3.88}, "bonded_neighbours_Å": {"Ga2": "N22 2.03, N23 2.03, N6 2.14", "H113": "C119 1.10", "Al114": "N6 1.88, N7 2.07, C115 1.94", "C119": "H122 1.09, H120 1.09, H121 1.09, H113 1.10"}, "bader_charges_e": {"Ga2": 0.63, "H113": 0.0, "Al114": 2.25, "C119": -0.04}, "gap_eV": {"r²SCAN+rVV10": 1.57, "HSE06-D3(BJ)": 2.13}, "dipole_e_Å": 0.22}, {"state": "the surface after the step", "is": "a minimum", "stiff_vibrations_per_cm": [1435, 1444, 2995, 3070, 3102], "bonded_neighbours_Å": {"Ga2": "N23 2.02, N22 2.02, N6 2.10", "Al114": "N6 1.90, N7 2.06, C115 1.94"}, "bader_charges_e": {"Ga2": 0.67, "Al114": 2.23}, "gap_eV": {"r²SCAN+rVV10": 1.52, "HSE06-D3(BJ)": 2.07}, "band_edges_from_the_vacuum_eV": {"r²SCAN+rVV10": {"highest_filled": -4.8, "lowest_empty": -3.28}, "HSE06-D3(BJ)": {"highest_filled": -4.97, "lowest_empty": -2.9}}, "dipole_e_Å": 0.1}, {"state": "the leaving gas", "is": "a molecule of CH₄", "lengths_Å": {"C119–H113": 1.09}, "bonded_neighbours_Å": {"H113": "C119 1.09", "C119": "H122 1.09, H121 1.09, H120 1.09, H113 1.09"}, "bader_charges_e": {"H113": -0.01, "C119": 0.02}, "homo_lumo_gap_eV": {"r²SCAN+rVV10": 9.74, "HSE06-D3(BJ)": 10.18}}]}, "structures": {"about": "Positions in Å of the reacting groups and the atoms that hold them, with the vacuum along +z. The slab is periodic in its plane, so two bonded atoms may be printed a cell apart. The minima and saddles are r²SCAN+rVV10's.", "the path's start": "Ga2 4.74 2.55 14.04; N6 4.94 4.51 14.00; N7 7.82 4.55 13.92; N22 3.19 1.93 12.98; N23 6.32 1.93 12.99; H113 4.57 1.97 15.46; Al114 6.41 4.73 15.34; C115 6.44 6.53 16.18; C119 6.86 3.21 16.51; H120 7.06 2.23 16.04; H121 7.79 3.48 17.04; H122 6.11 2.98 17.27", "the saddle": "Ga2 4.74 2.46 14.26; N6 4.93 4.61 14.00; N7 7.78 4.51 13.99; N22 3.20 1.93 13.02; N23 6.31 1.92 12.96; H113 5.80 2.92 15.85; Al114 6.30 4.79 15.28; C115 6.43 6.38 16.42; C119 6.67 3.25 16.80; H120 7.00 2.22 16.85; H121 7.60 3.85 16.85; H122 6.06 3.47 17.67", "the path's end": "Ga2 4.88 2.51 14.16; N6 4.87 4.63 13.90; N7 7.75 4.47 14.01; N22 3.26 1.94 13.08; N23 6.34 1.89 12.89; H113 8.18 1.35 15.83; Al114 6.12 4.35 15.28; C115 6.36 5.35 16.94; C119 9.02 1.81 16.36; H120 9.91 1.22 16.14; H121 9.17 2.86 16.09; H122 8.81 1.76 17.43"}, "notes_on_the_results": {"doubts": ["As relaxed, the surface differs from the surface as it was built and described: it has gained 1 N–Al bond.", "The search met a form of the surface 0.32 eV below the one that it began from, and energies count from the lower. A state that doesn't share that form may be too high by about as much."]}, "run_times": ["relaxations with the learned potential PET-MAD and D3(BJ) (122 atoms): 120 s on 8 vCPUs (AMD EPYC).", "search for the step's paths with the learned potential PET-MAD and D3(BJ) (122 atoms): 2,461 s on 16 vCPUs (AMD EPYC).", "r²SCAN+rVV10 relaxation in our DFT code, with the learned potential PET-MAD choosing the steps, 6 runs (117 to 122 atoms): 75 to 252 s each on 16 vCPUs (AMD EPYC, AMD EPYC 9755, Intel Xeon).", "r²SCAN+rVV10 single point in our DFT code, with a search for lower electronic states, 10 runs (117 to 122 atoms): 122 to 553 s each on 16 vCPUs (AMD EPYC, AMD EPYC 9755, Intel Xeon, Intel Xeon 6975P-C).", "r²SCAN+rVV10 search for saddles and their ends in our DFT code, with the learned potential PET-MAD choosing the steps (122 atoms): 5,533 s on 16 vCPUs (Intel Xeon).", "search for the lowest product with the learned potential PET-MAD and D3(BJ) (122 atoms): 269 s on 16 vCPUs (AMD EPYC).", "r²SCAN+rVV10 relaxation of a molecule in our DFT code, with the learned potential PET-MAD choosing the steps (5 atoms): 21 s on 8 vCPUs (AMD EPYC).", "r²SCAN+rVV10 single point of a molecule in our DFT code, with a search for lower electronic states, 2 runs (5 atoms): 23 to 165 s each on 8 vCPUs (AMD EPYC, Intel Xeon).", "rev-vdW-DF2 single point in our DFT code, with a search for lower electronic states, 2 runs (117 to 122 atoms): 80 to 204 s each on 16 vCPUs (AMD EPYC, AMD EPYC 9755).", "RPBE single point in our DFT code, with a search for lower electronic states, 2 runs (117 to 122 atoms): 147 to 164 s each on 16 vCPUs (AMD EPYC 9755, Intel Xeon).", "HSE06-D3(BJ) single point in our DFT code, with a search for lower electronic states (117 atoms): 30 s on one H100.", "ωB97M-V single point in our DFT code, with a search for lower electronic states (117 atoms): 68 s on one H100.", "r²SCAN+rVV10 single point in our DFT code, with a search for lower electronic states, 2 runs (117 to 122 atoms): 370 to 519 s each on 32 vCPUs (AMD EPYC, AMD EPYC 9755).", "rev-vdW-DF2 single point of a molecule in our DFT code, with a search for lower electronic states (5 atoms): 13 s on 8 vCPUs (AMD EPYC 9755).", "RPBE single point of a molecule in our DFT code, with a search for lower electronic states (5 atoms): 7 s on 8 vCPUs (AMD EPYC 9755).", "HSE06-D3(BJ) single point of a molecule in our DFT code, with a search for lower electronic states (5 atoms): 14 s on 8 vCPUs (AMD EPYC 9755).", "ωB97M-V single point of a molecule in our DFT code, with a search for lower electronic states (5 atoms): 53 s on 8 vCPUs (AMD EPYC 9755).", "HSE06-D3(BJ) single point in our DFT code, with a search for lower electronic states (122 atoms): 1,978 s on 16 vCPUs (Intel Xeon).", "ωB97M-V single point in our DFT code, with a search for lower electronic states (122 atoms): 4,811 s on 16 vCPUs (Intel Xeon).", "rev-vdW-DF2 single points on 3 structures in our DFT code, with a search for lower electronic states (122 atoms): 845 s on 16 vCPUs (AMD EPYC).", "RPBE single points on 3 structures in our DFT code, with a search for lower electronic states (122 atoms): 259 s on 16 vCPUs (AMD EPYC).", "HSE06-D3(BJ) single points on 3 structures in our DFT code, with a search for lower electronic states (122 atoms): 86 s on one H100.", "ωB97M-V single points on 3 structures in our DFT code, with a search for lower electronic states (122 atoms): 223 s on one H100.", "r²SCAN+rVV10 single points on 3 structures in our DFT code, with a search for lower electronic states (122 atoms): 614 s on 32 vCPUs (AMD EPYC).", "r²SCAN+rVV10 force constants by finite differences in our DFT code, 4 runs (117 to 122 atoms): 1,204 to 3,532 s each on 16 vCPUs (AMD EPYC, Intel Xeon).", "r²SCAN+rVV10 force constants by finite differences in our DFT code (5 atoms): 83 s on 8 vCPUs (AMD EPYC 9755)."]}